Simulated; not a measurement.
{"formula": "NbNi2Zn", "space_group": "Pmmn", "property": "relaxed structure and formation energy", "method": {"name": "r²SCAN", "program": "dft", "known_error": "On magnetic metals in our tests, it missed measured formation enthalpies by 0.08 eV per atom and volumes by 2% on average. Its competing phases and elements may have used any of our builds. Put on one zero, their energies agreed within 0.13 meV per atom in nine of ten, but about one magnetic run in fifty ended in another state."}, "notes": ["A learned potential took the relaxation's first steps, and DFT finished it. No distortion of lower symmetry was looked for, except any that an order of spins or orbitals brings, so the crystal may be unstable against one.", "The hull is built from a list of measured and predicted phases of these elements, in the same method. Most of those were relaxed by a learned potential and then loosely by DFT, which in a few left the potential's cell as it was.", "In our tests the cohesive energies of 22 transition metals missed by 0.4 eV per atom on average, and a compound carries its elements' errors in proportion.", "The states at the Fermi level are averaged over about 0.1 eV.", "The formation energy is relative to bcc Nb, ferromagnetic fcc Ni and hcp Zn."], "caution": "Some of these results are doubtful; see the notes after them.", "values": {"formation_energy_eV_per_atom": -0.229, "energy_above_hull_meV_per_atom": 35, "cohesive_energy_eV_per_atom": 4.53, "band_gap_eV": 0.0, "states_at_fermi_level_per_eV_per_atom": 0.55, "unenhanced_sommerfeld_coefficient_mJ_per_K2_per_mol_of_atoms": 1.29, "density_g_per_cm3": 8.87, "volume_Å3_per_atom": 12.91, "magnetic_order": "ferromagnetic", "kind_of_order_is_decided_in_this_method": true, "net_moment_μB_per_formula_unit": 0.75, "dimensions_of_bonding": 3, "is_polar": false, "nearest_neighbours_Å": {"Ni–Zn": 2.5, "Nb–Ni": 2.54}, "neighbours": {"Nb": "8 Ni (2 at 2.54, 2 at 2.59 and 4 at 2.60 Å) and 4 Zn (2 at 2.78 and 2 at 2.82 Å) [anticuboctahedron]", "Ni": "4 Zn (1 at 2.50, 2 at 2.58 and 1 at 2.65 Å), 4 Nb (1 at 2.54, 1 at 2.59 and 2 at 2.60 Å) and 4 Ni (2 at 2.74, 1 at 2.77 and 1 at 2.79 Å) [anticuboctahedron]", "Zn": "8 Ni (2 at 2.50, 4 at 2.58 and 2 at 2.65 Å) and 4 Nb (2 at 2.78 and 2 at 2.82 Å) [anticuboctahedron]"}, "shortest_distances_of_other_pairs_Å": {"Nb–Nb": 3.93, "Zn–Zn": 3.99}, "lowest_mixture_of_other_formulas": [{"formula": "NbNi3", "space_group": "Pmmn", "share_of_atoms": 0.5, "formation_energy_eV_per_atom": -0.281, "structure_is_from": "the Materials Project"}, {"formula": "NbZn2", "space_group": "P6_3/mmc", "share_of_atoms": 0.3, "formation_energy_eV_per_atom": -0.232, "structure_is_from": "the Materials Project"}, {"formula": "NbNi5Zn2", "space_group": "I4/mmm", "share_of_atoms": 0.2, "formation_energy_eV_per_atom": -0.269, "structure_is_from": "Alexandria"}], "energy_above_that_mixture_meV_per_atom": 35}, "structure": {"origin_choice": 2, "cell": {"a": 4.29, "b": 5.557, "c": 4.33}, "sites": [["Nb", "2a", 0.25, 0.25, 0.2036], ["Ni", "4e", 0.25, 0.4988, 0.6967], ["Zn", "2b", 0.25, 0.75, 0.218]], "relaxed_in": "r²SCAN", "before_relaxation": {"source": "a calculated one from the Alexandria database", "space_group": "Pmmn", "origin_choice": 2, "cell": {"a": 4.336, "b": 5.712, "c": 4.313}, "sites": [["Nb", "2a", 0.25, 0.25, 0.2039], ["Ni", "4e", 0.25, 0.5038, 0.6989], ["Zn", "2b", 0.25, 0.75, 0.2165]]}}, "notes_on_the_results": {"notes": ["Another structure of this formula, one built by analogy with a form of NbCo₂Zn, in space group Fm-3m, lies 3 meV per atom below the crystal, which counts as a tie, and has nearly the same volume.", "DFT often gives a metal weak moments that the real one lacks, so this one's may not be real."]}, "run_times": {"relaxation_and_ground_state": ["The learned potential PET-OMat, first guess at the structure, which DFT may not use (8 atoms): 7 s on 4 vCPUs (AMD EPYC).", "r²SCAN single point, 6 runs: from 4 s (8 atoms, 288 k-points, light settings) to 13 s (16 atoms, 144 k-points, spin-polarised, light settings) on 4 vCPUs (AMD EPYC), summing to 54 s.", "r²SCAN single point, 6 runs (spin-polarised): from 6 s to 31 s (both of those: 16 atoms, 144 k-points, light settings) on 16 vCPUs, summing to 1.7 min.", "r²SCAN relaxation, 3 runs (spin-polarised): from 9 s (8 atoms, 360 k-points, 6 steps) to 26 s (16 atoms, 180 k-points, 6 steps) on 16 vCPUs, summing to 56 s.", "r²SCAN single point, 4 runs (spin-polarised, light settings): from 29 s (16 atoms, 144 k-points) to 54 s (8 atoms, 288 k-points) on 4 vCPUs (AMD EPYC), summing to 2.5 min.", "r²SCAN single point, 5 runs (16 atoms, 144 k-points, spin-polarised, light settings): 19 to 49 s each on 16 vCPUs, summing to 2.9 min.", "r²SCAN single point with band energies (8 atoms, 864 k-points, bands at 354 k-points, spin-polarised): 24 s on 16 vCPUs (Intel Xeon).", "Together these used 1.8 vCPU-hours."]}}